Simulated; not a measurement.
{"formula": "Mn2Ni", "space_group": "I4_1/amd", "property": "Bader charges", "method": {"name": "r²SCAN, with Bader's analysis of the density", "program": "our DFT code", "known_error": "In our tests on over 100 crystals, our DFT code's and VASP's mean charges of an element differed by 0.01 e in the median, and by about 0.3 e at most, in perchlorates, where our DFT code's match a calculation with all the electrons."}, "notes": ["Sites are numbered by element in the order of the structure's list, and are given only where an element's atoms differ by 0.05 e or more.", "A Bader charge is not an oxidation state: in a salt it's usually smaller, and in an alloy it also counts how the atoms share the space.", "Our own script averages the atoms' charges, and gives any maximum of the density on a bond between two like atoms of a non-metal or metalloid to those atoms.", "Electrons between the atoms, as in an electride, count as an atom's unless the density has a maximum there.", "The remaining notes are on the crystal's structure and ground state.", "r²SCAN can give a metal moments that are too large, or that the real one lacks, and can choose the wrong order.", "r²SCAN's large moments on Mn made several metals' volumes over 5% too large in our tests."], "caution": "The crystal's structure or ground state is in some doubt; see the notes after the results.", "values": {"mean_charges_e": {"Mn": 0.32, "Ni": -0.64}, "charges_of_unlike_sites_e": {"Mn1": 0.25, "Mn2": 0.4}, "mean_basin_volumes_Å3": {"Mn": 12.1, "Ni": 13.7}}, "structure": {"origin_choice": 2, "cell": {"a": 3.631, "c": 22.968}, "sites": [["Mn", "8e", 0, 0.25, 0.1243], ["Mn", "8e", 0, 0.25, 0.2882], ["Ni", "8e", 0, 0.25, 0.7921]], "relaxed_in": "r²SCAN", "starting_structure": "a calculated one from the Alexandria database"}, "ground_state": {"method": "r²SCAN", "program": "our DFT code", "energy_above_hull_meV_per_atom": 40, "magnetic_order": "antiferromagnetic"}, "notes_on_the_results": {"notes": ["The remaining notes are on the crystal's structure and ground state.", "A non-collinear magnetic order, of which none was calculated, is likely to be lower.", "In its magnetic order, a distortion shifts atoms by up to 0.02 Å, which is averaged out in the structure that is given."]}, "run_times": {"this_property": ["Our DFT code, r²SCAN single point with Bader charges (12 atoms, 675 k-points, spin-polarised): 1.8 min on 16 vCPUs (AMD EPYC)."]}}